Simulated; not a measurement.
{"formula": "Rb2ScSe3", "space_group": "Cmcm", "property": "optical response and colour of a metal", "method": {"name": "r²SCAN+rVV10", "program": "dft", "known_error": "In our tests on 21 metals, its reflectance near 633 nm missed the measured one by 4 percentage points in the median, but by 19 to 28 in copper, TiN and AuAl₂, and in an earlier test by 38 in VN."}, "notes": ["The spectrum is that of independent particles, without local fields or spin–orbit coupling. The free electrons' damping isn't calculated, but taken as 0.1 eV. The transitions between bands are smeared by 0.1 eV, and their lifetimes, which would smooth peaks and dips, are left out.", "A reflectance is a flat surface's at normal incidence, and the colour is that of its mirror reflection in daylight. They and ε are means over polarisations. The film is free-standing and has that mean ε, and the sunlight is AM1.5G. The sphere is far smaller than the wavelength, and a value for a range is a mean over photon energy. The dip is the lowest clear local minimum from 390 to 750 nm, and its place is only rough.", "The lowest plasmon is taken as the first energy at which ε₁ rises through zero with an ε₂ under 2, or under 5 if that zero is sharp. The strongest peak of energy loss can lie far higher."], "caution": "Some of these results are doubtful; see the notes after them.", "values": {"unscreened_plasma_energy_of_free_electrons_eV": 3.02, "least_unscreened_plasma_energy_over_polarisations_eV": 0.01, "polarisation_of_plasmon_and_onset": "along c", "lowest_plasmon_eV": 2.46, "interband_onset_eV": 2.97, "width_of_clear_window_above_plasmon_eV": 0.51, "reflectance_percent": {"450 nm": 13, "550 nm": 27, "633 nm": 36, "650 nm": 37}, "permittivity_at_633_nm": {"ε1": 2.7, "ε2": 0.49}, "dip_in_reflectance": {"wavelength_nm": 450, "reflectance_percent": 13}, "interband_ε2": {"0.5 eV": 0.0, "0.75 eV": 0.0, "1 eV": 0.04, "1.25 eV": 0.3, "1.5 eV": 0.35, "2 eV": 0.39, "3 eV": 1.0, "5 eV": 4.4}, "colour_CIELAB": {"L*": 59, "a*": 8, "b*": 25, "C*": 26}, "sunlight_absorbed_by_an_opaque_piece_percent": 67, "daylight_through_a_10_nm_film_percent": 92, "width_of_hyperbolic_range_eV": 1.96, "absorption_of_a_small_sphere_in_water_um2_per_um3": {"400 to 700 nm": 17, "700 to 1350 nm": 4.7}, "mean_interband_ε2_from_800_to_2500_nm": 0.14}, "structure": {"cell": {"a": 13.11, "b": 9.753, "c": 6.078}, "sites": [["Rb", "8g", 0.1455, 0.1595, 0.25], ["Sc", "4c", 0, 0.6031, 0.25], ["Se", "4c", 0, 0.8558, 0.25], ["Se", "8e", 0.352, 0, 0]], "relaxed_in": "r²SCAN+rVV10", "starting_structure": "a calculated one from the Alexandria database"}, "ground_state": {"method": "r²SCAN+rVV10", "program": "dft", "energy_above_hull_meV_per_atom": 76, "magnetic_order": "none"}, "notes_on_the_results": {"notes": ["The free electrons' plasma energy is 3.02 eV (0.0 along a, 0.1 along b and 5.2 along c). The plasmon is given for light polarised along c, where the crystal conducts best. With the transitions between bands, the lowest plasmon lies at 2.46 eV, where that polarisation's ε₁ rises through zero and ε₂, with the free electrons' part, is 0.91. By axis, the lowest plasmons are: none under 8 eV (a zero at 6.88 eV is too damped) along a, 4.57 eV along b and 2.46 eV along c.", "Up to 8 eV, the mean ε₂ of the transitions between bands has local peaks of 6.8 at 4.2 eV, 4.7 at 4.9 eV, 4.8 at 6.0 eV and 5.0 at 6.8 eV. For light polarised along c, the ε₂ of the transitions between bands first reaches 1 at 2.97 eV. It stays under 1 from the plasmon up to 2.97 eV, which is a clear window of 0.51 eV.", "At 633 nm, by axis, ε is 5.4 + 0.29i along a, 5.4 + 0.33i along b and −2.8 + 0.85i along c. Depending on the polarisation, it reflects 16% along a, 16% along b and 77% along c, a contrast of 61 points.", "Between 0.5 and 5 eV, a small sphere of it in water absorbs with its most prominent peak at 1.87 eV, where its cross-section for each volume is 77 μm² per μm³ and ε is −3.5 + 0.87i for the polarisation that absorbs most. The sphere's plasmon needs ε₁ near −3.5 and a small ε₂.", "From 0.3 eV, the lowest energy that is looked at, to 2.26 eV the crystal is hyperbolic: ε₁ is negative for one polarisation and positive for another, and in both larger in size than ε₂. The loss matters least at 0.97 eV, where ε is 4.7 + 0.00i along a, 5.1 + 0.01i along b and −24 + 3.0i along c. Its upper end is set by the negative ε₁, and just beyond it ε is −0.86 + 0.86i along c.", "Its free electrons move almost only along one direction. Such a metal often opens a gap by a Peierls distortion, which needs a larger cell or less symmetry than the relaxation allows."]}, "run_times": {"this_property": ["r²SCAN+rVV10 single point with independent-particle optics (12 atoms, 180 k-points, 45-point k-mesh for the optics, 192 bands, k·p interpolation between the k-points): 64 s on 16 vCPUs (Intel Xeon)."]}}